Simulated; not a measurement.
{"formula": "BaMoO3", "space_group": "Cm", "property": "piezoelectric response", "method": {"name": "r²SCAN+U (U = 2.7 eV on Mo), from the Berry phases and stresses of strained cells, the Born charges and the vibrations at Γ, at 0 K", "program": "dft", "known_error": "In our tests of r²SCAN on three crystals like wurtzite, d₃₃ was 2 to 20% from the measured one, and a soft crystal's coefficients, or those whose electrons' and atoms' parts largely cancel, can be much further off; none of those tests was on a magnet."}, "notes": ["The remaining notes are on the crystal's structure and ground state.", "The gap in r²SCAN+U may be too narrow, but a U on Mo or W can also open a gap in a crystal that is really a metal.", "r²SCAN+U can choose the wrong magnetic order, or give one to a crystal that really has none.", "With a U, an order of the d orbitals can distort a crystal far more than it really does."], "caution": "Some of these results are doubtful; see the notes after them.", "structure": {"cell": {"a": 10.257, "b": 5.889, "c": 8.019, "beta": 115.58}, "sites": [["Ba", "2a", 0, 0, 0], ["Ba", "2a", 0.2111, 0, 0.6348], ["Ba", "2a", 0.429, 0, 0.2773], ["Mo", "2a", 0.592, 0, 0.7829], ["Mo", "2a", 0.7151, 0, 0.1356], ["Mo", "2a", 0.8324, 0, 0.4936], ["O", "2a", 0.4947, 0, 0.9573], ["O", "2a", 0.7038, 0, 0.6361], ["O", "2a", 0.9329, 0, 0.3142], ["O", "4b", 0.1905, 0.2698, 0.3091], ["O", "4b", 0.234, 0.2636, 0.9662], ["O", "4b", 0.4606, 0.2539, 0.6392]], "relaxed_in": "r²SCAN+U (U = 2.7 eV on Mo)", "starting_structure": "a calculated one from the Open Quantum Materials Database"}, "values": {"largest_longitudinal_e_C_per_m2": null, "largest_longitudinal_d_pC_per_N": null, "largest_shear_d_pC_per_N": null, "size_of_hydrostatic_d_pC_per_N": null, "largest_longitudinal_g_mV_m_per_N": null, "largest_thickness_coupling_k2_percent": null, "largest_shear_thickness_coupling_k2_percent": null, "largest_clamped_film_e31f_C_per_m2": null, "largest_harvesting_figure_GPa": null, "e_C_per_m2": null, "d_pC_per_N": null}, "ground_state": {"method": "r²SCAN+U", "program": "dft", "energy_above_hull_meV_per_atom": 107, "magnetic_order": "antiferromagnetic"}, "notes_on_the_results": {"notes": ["No reliable coefficients were found. A vibration at Γ is imaginary, at 126i cm⁻¹, so in r²SCAN+U the crystal would distort, unless zero-point motion or heat holds it. The response to a strain is given only at a minimum. That vibration's kinetic energy is 80% O and 14% Mo. Moving the atoms along the vibration at 126i cm⁻¹ would lower the space group to P1.", "The remaining notes are on the crystal's structure and ground state.", "The crystal's relaxation began in space group R-3m with 15 atoms in the primitive cell, and didn't keep that symmetry.", "The crystal lies 107 meV per atom above another structure of this formula, one built by analogy with a form of SrMoO₃, in space group P4/mmm.", "Another structure of this formula, one from the Materials Project in space group P4/mmm, lies 87 meV per atom below the crystal.", "A U works against bonds between atoms of Mo or W, and favours moments in their place: in our tests with r²SCAN, it removed the pairs of MoO₂'s measured structure, and took the real La₂Mo₂O₇ from 9 to 67 meV per atom above the hull. This crystal has such bonds, so its energy above the hull is probably too high. Here such atoms have moments and lie near enough to bond, so those moments, the structure and any gap may be false."]}, "run_times": {"this_property": ["r²SCAN+U finite-difference Γ-point phonons with their ground state (30 atoms, 60 k-points, spin-polarised): 62 min on 16 vCPUs (Intel Xeon).", "r²SCAN+U single point with Berry-phase polarisation, 55 runs (30 atoms, 196 k-points, spin-polarised): 69 s to 9.9 min each on 16 vCPUs, summing to 3.7 h.", "HSE06 single point (30 atoms, 24 k-points, spin-polarised): 41 min on 16 vCPUs (Intel Xeon).", "HSE06 DFPT permittivity and Born charges with their ground state (30 atoms, 24 k-points, further k-points of its own for the field's response, spin-polarised): 26 min on 32 vCPUs (AMD EPYC).", "Together these used 101 vCPU-hours."]}}